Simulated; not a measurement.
{"formula": "BaZrO3", "space_group": "Pm-3m", "property": "the optical frequencies, with the atoms that move in each", "method": {"name": "lattice dynamics at Γ, starting from the crystal as relaxed in vdW-DF-cx", "program": "VASP 6.6.1", "run_in": "vdW-DF-cx", "as_run": ["VASP calculated the vibrations at Γ from displacements in vdW-DF-cx, for the relaxed crystal."], "in_general": "The harmonic frequencies at the zone centre of the primitive cell are calculated in the ground state's own method and magnetic order, for a metal or an insulator. They leave out the longitudinal shift, anharmonicity and the rest of the zone, so they can't show that a crystal is stable. Against 15 or more crystals' measurements, r²SCAN's and HSE06's highest frequency was typically 2 or 3% off, more if soft. Our DFT code gives the force constants, or VASP the forces on displaced atoms, from which our own scripts take them. The scripts impose the crystal's symmetry and the acoustic sum rule, and find the modes."}, "notes": ["VASP calculated the vibrations at Γ from displacements in vdW-DF-cx, for the relaxed crystal."], "values": {"lowest_optical_vibration_at_Γ_in_cm⁻¹": 99, "highest_vibration_at_Γ_without_the_longitudinal_shift_in_cm⁻¹": 511}, "structure": {"cell": {"a": 4.189}, "sites": [["Ba", "1a", 0, 0, 0], ["Zr", "1b", 0.5, 0.5, 0.5], ["O", "3c", 0, 0.5, 0.5]], "relaxed_in": "vdW-DF-cx", "starting_structure": "a measured one from the Crystallography Open Database"}, "notes_on_the_results": {"notes": ["Optical vibrations at Γ in cm⁻¹, each with the element that has the largest share of its kinetic energy: 99 (×3, 47% O), 177 (×3, 100% O), 189 (×3, 55% Zr), 511 (×3, 98% O). In a polar crystal these are the transverse frequencies.", "Each element's frequency in cm⁻¹, if one of its atoms moved in every primitive cell, all in step, with the other atoms held, as a root mean square over sites and directions: Ba 84, Zr 161 and O 319. The root mean square of all the frequencies at Γ, with the three acoustic ones as zero, is 260 cm⁻¹."]}, "run_times": {"this_calculation": ["VASP, vdW-DF-cx forces in one displaced cell for Γ phonons, 8 runs (5 atoms, 128 k-points): 20 to 54 s each on 16 vCPUs, summing to 4.6 min."]}}